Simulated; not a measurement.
{"formula": "Ce2O3", "space_group": "P-3m1", "property": "relaxed structure and ground state", "method": {"name": "PBEsol", "program": "VASP 6.6.1", "in_general": "The crystal is relaxed with density functional theory in VASP, a plane-wave PAW code, using PBEsol, a GGA functional, with spin. DFT starts from a learned potential's guess (PET-MAD or PET-OMat) where that lies near the starting structure, and from the starting structure too where the guess goes far. A few collinear magnetic orders are tried wherever a moment survives, and the relaxation keeps the starting symmetry unless such an order lowers it. All this is at 0 K, for perfectly ordered crystals, without zero-point energy, spin–orbit coupling, a Hubbard U or long-range dispersion forces. VASP gives the energies, forces and stresses, and our own optimiser moves the atoms and the cell, with the stress corrected for the finite cutoff.", "caveats": ["The ground state's runs didn't search the filling of the open d or f shell, so a state of lower energy, perhaps with a gap, may have been missed.", "A structure of 1926 has it in P321. This is the accepted one, in P-3m1."]}, "notes": ["Ce's 4f electrons are in the valence. Functionals often place such levels poorly, and we haven't tested PBEsol on them."], "values": {"volume_Å3_per_atom": 14.78, "density_g_per_cm3": 7.37, "formation_energy_eV_per_atom": -3.312, "band_gap_eV": 0.0, "magnetic_order": "ferromagnetic", "net_spin_moment_μB_per_formula_unit": 2.0, "largest_atomic_spin_moment_μB": 0.78}, "structure": {"cell": {"a": 3.789, "c": 5.946}, "sites": [["Ce", "2d", "1/3", "2/3", 0.2441], ["O", "1a", 0, 0, 0], ["O", "2d", "1/3", "2/3", 0.6419]], "relaxed_in": "PBEsol", "starting_structure": "a calculated one from the Materials Project", "before_relaxation": {"space_group": "P-3m1", "cell": {"a": 3.871, "c": 5.896}, "sites": [["Ce", "2d", "1/3", "2/3", 0.2387], ["O", "1a", 0, 0, 0], ["O", "2d", "1/3", "2/3", 0.6489]]}}, "notes_on_the_results": {"notes": ["Relaxed Ce₂O₃: space group P-3m1, 5 atoms in the primitive cell, 14.78 Å³ per atom, 7.37 g/cm³", "Neighbours: Ce has 7 O (3 at 2.29, 1 at 2.37 and 3 at 2.63 Å). O1 has 6 Ce at 2.63 Å. O2 has 4 Ce (3 at 2.29 and 1 at 2.37 Å). The shortest Ce–Ce distance is 3.63 Å.", "Formation energy: −3.312 eV per atom, from fcc Ce (space group Fm-3m) and O₂ molecules.", "Magnetism: ferromagnetic, with a net moment of 2.00 μB per formula unit (μ₀M = 0.315 T). The pairs that O bridges at over 140° are Ce–O–Ce at 5.25 Å (180°). The moments within atomic spheres, whose radii are about 0.4 of each atom's shortest bond and so grow with it, are Ce 0.78, O1 −0.03 μB.", "This is the lowest state found from 13 collinear starts. On the structure relaxed from parallel spins, rougher runs with fewer k-points give the states these energies in meV per Ce, by the share of Ce–Ce pairs that are opposed: parallel, 0; none at 3.63 Å, all at 3.75 Å and none at 5.25 Å, +26; all at 3.63 Å, none at 3.75 Å and all at 5.25 Å (0.6 μB on Ce), +45; 2/3 at 3.63 Å, 1/3 at 3.75 Å and none at 5.25 Å (0.5 μB on Ce), +52. With each relaxed and with the full k-points, the best other state lies 24 meV per Ce higher. The list leaves out further states, from +53 up.", "Band gap (PBEsol): none, so it is a metal. The density of states at the Fermi level, averaged over about 0.1 eV, is 1.76 per eV per atom. Its spin polarisation is 100%, in favour of the majority spin. It is a half-metal: the minority spin has a gap of 3.68 eV, with the Fermi level 3.54 eV above the gap's lower edge."]}, "run_times": {"this_calculation": ["VASP, PBEsol single point, 19 runs: from 13 s (5 atoms, 240 k-points, light settings) to 2.3 min (10 atoms, 432 k-points, spin-polarised) on 16 vCPUs, summing to 15 min.", "The learned potential PET-OMat, finite-difference Hessian to precondition DFT's relaxation, 2 runs: 10 s (5 atoms) and 11 s (10 atoms) on 4 vCPUs (Intel Xeon).", "VASP, PBEsol relaxation, 2 runs (spin-polarised, 4 steps): 1.9 min (5 atoms, 288 k-points) and 2.6 min (10 atoms, 144 k-points) on 16 vCPUs.", "VASP, PBEsol single point with band energies (5 atoms, 864 k-points, bands at 243 k-points, spin-polarised): 1.9 min on 16 vCPUs (Intel Xeon).", "Together these used 5.8 vCPU-hours."]}}